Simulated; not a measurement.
{"formula": "Mg6Pd", "space_group": "Cmcm", "property": "surface energy and work function", "of": {"face": "(1 1 0)", "termination": "Mg, with 2 Mg at 1.05 Å beneath it as cut"}, "method": {"name": "r²SCAN on a slab", "program": "dft", "known_error": "In our r²SCAN tests, work functions were 0.2 eV too low on average and up to 0.7 (37 faces of 16 crystals), and five elements' mean surface energies within 21% of measurement; compounds' are untested."}, "notes": ["The surface stress is rough: in our test on one face of a metal, it went from 0.8 to 1.9 N/m with the mesh and the thickness.", "The cut isn't flat, but goes round some atoms.", "The cut breaks 38.3 Mg–Mg (2.89 to 3.51 Å) and 3.8 Mg–Pd (2.84 Å) bonds per nm², for the two new faces together.", "The slab is bare and stoichiometric. A learned potential (PET-OMat) chose its cut and starting positions, from which r²SCAN relaxed it. A reconstruction may have been missed, and no other thickness was tried."], "values": {"surface_energy_J_per_m2": 0.84, "work_function_eV": 3.64, "tensile_surface_stress_averaged_over_directions_N_per_m": 0.4, "outer_atoms_move_out_from_slab_middle_A": {"Mg": -0.44}}, "structure": {"cell": {"a": 8.455, "b": 7.361, "c": 9.305}, "sites": [["Mg", "8e", 0.1752, 0, 0], ["Mg", "8f", 0, 0.3372, 0.0872], ["Mg", "8g", 0.1829, 0.7083, 0.25], ["Pd", "4c", 0, 0.0319, 0.25]], "relaxed_in": "r²SCAN", "starting_structure": "a calculated one from the Alexandria database", "slab": {"atoms": 28, "thickness_A": 11.1, "surface_cell": {"a": 5.61, "b": 9.31, "gamma": 90.0}}}, "ground_state": {"method": "r²SCAN", "program": "dft", "energy_above_hull_meV_per_atom": 6, "magnetic_order": "none"}, "run_times": {"this_property": ["The learned potential PET-OMat, first guess at the structure, which DFT may not use (14 atoms): 27 s on 4 vCPUs (AMD EPYC).", "The learned potential PET-OMat, screening and relaxations of candidate slabs, 3 runs (at most 112 atoms): from 46 s (1 face) to 3.6 min (13 faces) on 16 vCPUs, summing to 5.8 min.", "r²SCAN relaxation in a fixed cell, 5 runs (cell with vacuum, 4 steps): from 22 s (28 atoms, 49 k-points) to 63 s (56 atoms, 28 k-points) on 16 vCPUs, summing to 3.4 min.", "r²SCAN single point, 10 runs: from 10 s (14 atoms, 700 k-points) to 91 s (42 atoms, 50 k-points, cell with vacuum) on 16 vCPUs, summing to 8.9 min.", "Together these used 4.9 vCPU-hours.", "These runs were for 5 cuts of its faces together."]}}